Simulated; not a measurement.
{"material": "Ba₀.₅Pb₀.₅Hf₀.₅Ge₀.₅O₃/BaSnO₃ on Ca₀.₅Pb₀.₅ZrO₃(001)", "family": "junctions of perovskite oxides", "design": {"substrate": "Ca0.5Pb0.5ZrO3", "face": "001", "first": "Ba0.5Pb0.5Hf0.5Ge0.5O3", "second": "BaSnO3"}, "junction": "Ba₀.₅Pb₀.₅Hf₀.₅Ge₀.₅O₃/BaSnO₃ on Ca₀.₅Pb₀.₅ZrO₃(001)", "structure": "perovskite", "substrate": "Ca₀.₅Pb₀.₅ZrO₃", "face": "(001)", "method": {"program": "dft", "version": "0.2.0 for most permittivities and relaxations of superlattices", "settings": "PAW at 520 eV. Each layer is relaxed in r²SCAN as a strained bulk crystal. Its band edges are those of a dielectric-dependent hybrid, which is PBE0 with its share of exact exchange set once to the inverse of the layer's electronic permittivity in r²SCAN. r²SCAN adds the shifts from a finer k-mesh and from spin–orbit coupling. The potentials at the atoms of an r²SCAN superlattice line up the two layers, whose middles are held while the interfaces relax, and the barriers are the mean of its two interfaces'."}, "check_against_measurements": {"summary": "The barrier for holes was compared with five measured junctions (Schafranek et al., 2011; Treske et al., 2015; Baniecki et al., 2017; Kim et al., 2019; Hoffmann et al., 2026), which are too few for a verdict. Two of the five are photoemission values that their authors think 0.3 and 0.4 eV too small, and two more junctions were left out since laboratories disagree. Its mean error was 0.58 eV in a value, more than the measured values' mean size of 0.34 eV, and 0.43 eV in a change between two junctions, which beats predicting no change (0.73 eV) only through one of the five. Two barriers calculated as 1.1 eV were measured as 0.16 and 0.30 eV, and one calculated as −0.54 eV as 0.15 eV. HSE06, which hadn't been chosen beforehand, did better on the same five, with 0.37 eV in a value and 0.16 eV in a change. The barrier for electrons did worse than predicting no change, with a mean error of 1.2 eV on six junctions, whose values were derived from valence offsets and gaps, or from tunnelling fits that their authors call underestimates (Kim et al., 2017 and 2019; Cho et al., 2021). Alloys and the gaps are unchecked.", "properties": {"barrier for holes": {"bar": "missed, with too few cases, an error in a change of 0.43 eV, against a bar of 0.35 and 0.73 for predicting no change, and an error in a value of 0.58 eV, against a bar of 0.17", "least_change_taken_as_resolved": "0.75 eV"}}, "failed": {"barrier for electrons": "an error in a change of 0.83 eV, against a bar of 0.13 and 0.27 for predicting no change"}}, "warnings": "An alloy is one small ordered cell, the interfaces are undoped, and the atoms don't vibrate. Whether a layer could be grown, or would relax its strain, separate or take another structure, is untested. Each bulk layer keeps a centre of inversion, so a ferroelectric is calculated unpolarised. The superlattice's free planes can polarise. In five junctions with a titanate, barring their moves in the plane changed the r²SCAN line-up by up to 0.05 eV. Relaxed in the DFT code's r²SCAN, eleven alloys' lattice constants lay from 0.1% below to 0.8% above the interpolated ones, so an alloy's strains can be out by that much. Two B cations in equal amounts are in rock-salt order, whose gap may be far from a random alloy's. The layers share an AO plane at one interface and a BO₂ plane at the other, and the barriers are the mean of the two. Those planes leave no charge even where the cations' valences differ, so any electron gas is left out.", "definitions": "The barrier for electrons is the second layer's conduction edge less the first's, and that for holes is the first's valence edge less the second's. Of the four methods, the last is the result, and the only one that the check against measurements speaks of. The substrate only sets the lattice in the plane. Strain is positive under tension, against a lattice that in an alloy is interpolated linearly between calculated ones.", "barriers_from_the_first_layer_into_the_second_eV": {"r²SCAN": {"electrons": -2.694, "holes": 0.167}, "HSE06": {"electrons": -2.711, "holes": 0.486}, "dielectric-dependent hybrid": {"electrons": -2.638, "holes": 0.659}, "that hybrid with spin–orbit coupling": {"electrons": -1.896, "holes": 0.664}}, "calculated_alignment": "staggered (type II)", "layers": [{"material": "Ba₀.₅Pb₀.₅Hf₀.₅Ge₀.₅O₃", "is_an_ordered_model_of_an_alloy": true, "strains_along_the_cell_vectors_in_the_plane_percent": [1.5, 1.5], "principal_strains_in_the_plane_percent": [1.5, 1.5], "strain_along_the_growth_percent": -1.54, "mean_bonds_A": {"Hf–O": 2.096, "Ge–O": 1.935}, "mean_B_O_B_angles_degrees": {"in the plane": 179.4, "across the plane": 180.0}, "electronic_permittivity_r2scan": 5.03, "share_of_exact_exchange": 0.199, "orbitals_of_the_edges_r2scan": {"valence": {"O 2p": 0.777, "Pb 6s": 0.218}, "conduction": {"O 2s": 0.12, "O 2p": 0.108, "Hf 6s": 0.008, "Hf 5d": 0.082, "Ge 4p": 0.018, "Ba 5s": 0.008, "Ba 6s": 0.049, "Pb 6p": 0.603}}, "gap_eV": {"r²SCAN": 4.335, "HSE06": 4.998, "dielectric-dependent hybrid": 5.311, "that hybrid with spin–orbit coupling": 4.569}, "structure_before_relaxing_A": {"symbols": ["O", "O", "O", "O", "O", "O", "O", "O", "O", "O", "O", "O", "Hf", "Ge", "Ge", "Hf", "Ba", "Pb", "Ba", "Pb"], "cell": [[5.758, 0.0, 0.0], [0.0, 5.758, 0.0], [0.0, 0.0, 7.951727]], "positions": [[1.29555, 1.58345, -0.198789], [4.17455, 1.29555, 0.198789], [1.58345, 4.46245, -0.198789], [4.46245, 4.17455, 0.198789], [0.287906, 0.0, 1.987932], [2.591094, 2.879, 1.987932], [1.29555, 1.58345, 4.174653], [4.17455, 1.29555, 3.777074], [1.58345, 4.46245, 4.174653], [4.46245, 4.17455, 3.777074], [-0.287906, 0.0, 5.963795], [3.166906, 2.879, 5.963795], [0.0, 0.0, 0.0], [2.879, 2.879, 0.0], [0.0, 0.0, 3.975864], [2.879, 2.879, 3.975864], [2.879, 0.0, 1.987932], [0.0, 2.879, 1.987932], [2.879, 0.0, 5.963795], [0.0, 2.879, 5.963795]]}, "structure_after_relaxing_A": {"symbols": ["O", "O", "O", "O", "O", "O", "O", "O", "O", "O", "O", "O", "Hf", "Ge", "Ge", "Hf", "Ba", "Pb", "Ba", "Pb"], "cell": [[5.758, 0.0, 0.0], [0.0, 5.758, 0.0], [0.000138, 1.6e-05, 7.899312]], "positions": [[1.484873, 1.500259, 7.899147], [4.273295, 1.500279, 2.9e-05], [1.484843, 4.257737, 7.899283], [4.273266, 4.257757, 0.000165], [0.00018, 0.000139, 2.066364], [2.878669, 2.87891, 1.883282], [1.378835, 1.394264, 3.9498], [4.379336, 1.394294, 3.949657], [1.378802, 4.363722, 3.949655], [4.379304, 4.363752, 3.949512], [5.757959, -0.000123, 5.832948], [2.879469, 2.879106, 6.01603], [-0.0, -0.0, -0.0], [2.879, 2.879, -0.0], [6.9e-05, 8e-06, 3.949656], [2.879069, 2.879008, 3.949656], [2.879077, -1e-06, 1.974829], [0.000447, 2.878979, 1.9748], [2.879062, 1.7e-05, 5.924483], [-0.000309, 2.879037, 5.924512]]}}, {"material": "BaSnO₃", "is_an_ordered_model_of_an_alloy": false, "strains_along_the_cell_vectors_in_the_plane_percent": [-1.44, -1.44], "principal_strains_in_the_plane_percent": [-1.44, -1.44], "strain_along_the_growth_percent": 0.97, "mean_bonds_A": {"Sn–O": 2.052}, "mean_B_O_B_angles_degrees": {"in the plane": 179.7, "across the plane": 179.8}, "electronic_permittivity_r2scan": 4.28, "share_of_exact_exchange": 0.234, "orbitals_of_the_edges_r2scan": {"valence": {"O 2p": 1.0}, "conduction": {"O 2s": 0.269, "Sn 5s": 0.681, "Ba 5s": 0.007, "Ba 6s": 0.044}}, "gap_eV": {"r²SCAN": 1.808, "HSE06": 2.773, "dielectric-dependent hybrid": 3.332, "that hybrid with spin–orbit coupling": 3.337}, "structure_before_relaxing_A": {"symbols": ["O", "O", "O", "O", "O", "O", "O", "O", "O", "O", "O", "O", "Sn", "Sn", "Sn", "Sn", "Ba", "Ba", "Ba", "Ba"], "cell": [[5.758, 0.0, 0.0], [0.0, 5.758, 0.0], [0.0, 0.0, 8.334108]], "positions": [[1.29555, 1.58345, -0.208349], [4.17455, 1.29555, 0.208349], [1.58345, 4.46245, -0.208349], [4.46245, 4.17455, 0.208349], [0.287906, 0.0, 2.083527], [2.591094, 2.879, 2.083527], [1.29555, 1.58345, 4.375403], [4.17455, 1.29555, 3.958705], [1.58345, 4.46245, 4.375403], [4.46245, 4.17455, 3.958705], [-0.287906, 0.0, 6.250581], [3.166906, 2.879, 6.250581], [0.0, 0.0, 0.0], [2.879, 2.879, 0.0], [0.0, 0.0, 4.167054], [2.879, 2.879, 4.167054], [2.879, 0.0, 2.083527], [0.0, 2.879, 2.083527], [2.879, 0.0, 6.250581], [0.0, 2.879, 6.250581]]}, "structure_after_relaxing_A": {"symbols": ["O", "O", "O", "O", "O", "O", "O", "O", "O", "O", "O", "O", "Sn", "Sn", "Sn", "Sn", "Ba", "Ba", "Ba", "Ba"], "cell": [[5.758, 0.0, 0.0], [0.0, 5.758, 0.0], [0.0, 0.0, 8.341831]], "positions": [[1.436777, 1.442234, 8.338216], [4.315777, 1.436766, 0.003615], [1.442223, 4.321234, 8.338216], [4.321223, 4.315766, 0.003615], [0.0045, 3.1e-05, 2.085458], [2.8745, 2.879031, 2.085458], [1.436777, 1.442234, 4.174531], [4.315777, 1.436766, 4.1673], [1.442223, 4.321234, 4.174531], [4.321223, 4.315766, 4.1673], [5.7535, -3.1e-05, 6.256373], [2.8835, 2.878969, 6.256373], [0.0, 0.0, 0.0], [2.879, 2.879, 0.0], [0.0, 0.0, 4.170916], [2.879, 2.879, 4.170916], [2.879269, 0.000168, 2.085458], [-0.000269, 2.879168, 2.085458], [2.878731, -0.000168, 6.256373], [0.000269, 2.878832, 6.256373]]}}], "superlattice": {"thicknesses_A": {"Ba₀.₅Pb₀.₅Hf₀.₅Ge₀.₅O₃": 21.7, "BaSnO₃": 27.1}, "atoms_held": [1, 3, 6, 8, 11, 14, 17, 20, 23, 26, 29, 31, 34, 36, 39, 42, 45, 48, 51, 53, 56, 59, 63, 66, 70, 73, 76, 79, 82, 85, 89, 92, 95, 98, 102, 105, 108, 111, 115, 118], "structure_before_relaxing_A": {"symbols": ["O", "O", "O", "O", "O", "O", "O", "O", "O", "O", "O", "O", "O", "O", "O", "O", "O", "O", "O", "O", "O", "O", "O", "O", "O", "O", "O", "O", "O", "O", "O", "O", "O", "Hf", "Hf", "Hf", "Ge", "Ge", "Ge", "Ge", "Ge", "Hf", "Hf", "Hf", "Ba", "Ba", "Ba", "Pb", "Pb", "Pb", "Ba", "Ba", "Pb", "Pb", "Pb", "O", "O", "O", "O", "O", "O", "O", "O", "O", "O", "O", "O", "O", "O", "O", "O", "O", "O", "O", "O", "O", "O", "O", "O", "O", "O", "O", "O", "O", "O", "O", "O", "O", "O", "O", "O", "O", "O", "O", "Sn", "Sn", "Sn", "Sn", "Sn", "Sn", "Sn", "Sn", "Sn", "Sn", "Sn", "Sn", "Sn", "Ba", "Ba", "Ba", "Ba", "Ba", "Ba", "Ba", "Ba", "Ba", "Ba", "Ba", "Ba", "Ba"], "cell": [[5.758, 0.0, 0.0], [0.0, 5.758, 0.0], [0.000379, 4.4e-05, 48.834059]], "positions": [[1.485114, 1.500287, 48.833894], [1.484873, 1.500259, 7.899147], [1.485011, 1.500275, 15.798459], [4.273433, 1.500295, 7.899341], [4.273571, 1.500311, 15.798653], [1.485084, 4.257765, 48.83403], [1.484843, 4.257737, 7.899283], [1.484981, 4.257753, 15.798595], [4.273404, 4.257773, 7.899477], [4.273542, 4.257789, 15.798789], [0.00018, 0.000139, 2.066364], [0.000318, 0.000155, 9.965676], [0.000456, 0.000171, 17.864988], [2.878669, 2.87891, 1.883282], [2.878807, 2.878926, 9.782594], [2.878945, 2.878942, 17.681906], [1.378835, 1.394264, 3.9498], [1.378973, 1.39428, 11.849112], [1.379111, 1.394296, 19.748424], [4.379336, 1.394294, 3.949657], [4.379474, 1.39431, 11.848969], [4.379612, 1.394326, 19.748281], [1.378802, 4.363722, 3.949655], [1.37894, 4.363738, 11.848967], [1.379078, 4.363754, 19.748279], [4.379304, 4.363752, 3.949512], [4.379442, 4.363768, 11.848824], [4.37958, 4.363784, 19.748136], [5.757959, 5.757877, 5.832948], [5.758097, 5.757893, 13.73226], [2.879469, 2.879106, 6.01603], [2.879607, 2.879122, 13.915342], [2.879745, 2.879138, 21.814654], [-0.0, 0.0, -0.0], [0.000138, 1.6e-05, 7.899312], [0.000276, 3.2e-05, 15.798624], [2.879138, 2.879016, 7.899312], [2.879276, 2.879032, 15.798624], [6.9e-05, 8e-06, 3.949656], [0.000207, 2.4e-05, 11.848968], [0.000345, 4e-05, 19.74828], [2.879069, 2.879008, 3.949656], [2.879207, 2.879024, 11.848968], [2.879345, 2.87904, 19.74828], [2.879077, 5.757999, 1.974829], [2.879215, 1.5e-05, 9.874141], [2.879353, 3.1e-05, 17.773453], [0.000447, 2.878979, 1.9748], [0.000585, 2.878995, 9.874112], [0.000723, 2.879011, 17.773424], [2.879062, 1.7e-05, 5.924483], [2.8792, 3.3e-05, 13.823795], [5.757691, 2.879037, 5.924512], [5.757829, 2.879053, 13.823824], [5.757967, 2.879069, 21.723136], [1.437156, 1.442278, 23.804951], [1.437156, 1.442278, 32.146782], [1.437156, 1.442278, 40.488613], [4.316156, 1.43681, 23.812181], [4.316156, 1.43681, 32.154012], [4.316156, 1.43681, 40.495843], [4.315777, 1.436766, 0.003615], [1.442602, 4.321278, 23.804951], [1.442602, 4.321278, 32.146782], [1.442602, 4.321278, 40.488613], [4.321602, 4.31581, 23.812181], [4.321602, 4.31581, 32.154012], [4.321602, 4.31581, 40.495843], [4.321223, 4.315766, 0.003615], [0.00488, 7.5e-05, 25.894024], [0.00488, 7.5e-05, 34.235855], [0.00488, 7.5e-05, 42.577686], [2.874879, 2.879075, 25.894024], [2.87488, 2.879075, 34.235855], [2.87488, 2.879075, 42.577686], [1.437156, 1.442278, 27.983097], [1.437156, 1.442278, 36.324928], [1.437156, 1.442278, 44.666759], [4.316156, 1.43681, 27.975866], [4.316156, 1.43681, 36.317697], [4.316156, 1.43681, 44.659528], [1.442602, 4.321278, 27.983097], [1.442602, 4.321278, 36.324928], [1.442602, 4.321278, 44.666759], [4.321602, 4.31581, 27.975866], [4.321602, 4.31581, 36.317697], [4.321602, 4.31581, 44.659528], [5.75388, 5.758013, 21.723108], [5.75388, 5.758013, 30.064939], [5.75388, 5.758013, 38.40677], [5.75388, 5.758013, 46.748601], [2.88388, 2.879013, 30.064939], [2.88388, 2.879013, 38.40677], [2.88388, 2.879013, 46.748601], [0.00038, 4.4e-05, 23.808566], [0.00038, 4.4e-05, 32.150397], [0.00038, 4.4e-05, 40.492228], [2.879379, 2.879044, 23.808566], [2.87938, 2.879044, 32.150397], [2.87938, 2.879044, 40.492228], [2.879, 2.879, -0.0], [0.00038, 4.4e-05, 27.979482], [0.00038, 4.4e-05, 36.321313], [0.00038, 4.4e-05, 44.663144], [2.87938, 2.879044, 27.979482], [2.87938, 2.879044, 36.321313], [2.879379, 2.879044, 44.663144], [2.879648, 0.000212, 25.894024], [2.879648, 0.000212, 34.235855], [2.879648, 0.000212, 42.577686], [5.758111, 2.879212, 25.894024], [5.758111, 2.879212, 34.235855], [5.758111, 2.879212, 42.577686], [2.879111, 5.757876, 21.723108], [2.879111, 5.757876, 30.064939], [2.879111, 5.757876, 38.40677], [2.879111, 5.757876, 46.748601], [0.000649, 2.878876, 30.064939], [0.000649, 2.878876, 38.40677], [0.000649, 2.878876, 46.748601]]}, "structure_after_relaxing_A": {"symbols": ["O", "O", "O", "O", "O", "O", "O", "O", "O", "O", "O", "O", "O", "O", "O", "O", "O", "O", "O", "O", "O", "O", "O", "O", "O", "O", "O", "O", "O", "O", "O", "O", "O", "Hf", "Hf", "Hf", "Ge", "Ge", "Ge", "Ge", "Ge", "Hf", "Hf", "Hf", "Ba", "Ba", "Ba", "Pb", "Pb", "Pb", "Ba", "Ba", "Pb", "Pb", "Pb", "O", "O", "O", "O", "O", "O", "O", "O", "O", "O", "O", "O", "O", "O", "O", "O", "O", "O", "O", "O", "O", "O", "O", "O", "O", "O", "O", "O", "O", "O", "O", "O", "O", "O", "O", "O", "O", "O", "O", "Sn", "Sn", "Sn", "Sn", "Sn", "Sn", "Sn", "Sn", "Sn", "Sn", "Sn", "Sn", "Sn", "Ba", "Ba", "Ba", "Ba", "Ba", "Ba", "Ba", "Ba", "Ba", "Ba", "Ba", "Ba", "Ba"], "cell": [[5.758, 0.0, 0.0], [0.0, 5.758, 0.0], [0.000379, 4.4e-05, 48.834059]], "positions": [[1.451982, 1.437714, 48.764695], [1.484873, 1.500259, 7.899147], [1.484165, 1.500339, 15.798897], [4.273433, 1.500295, 7.899341], [4.274433, 1.500402, 15.799328], [1.452663, 4.320032, 48.764712], [1.484843, 4.257737, 7.899283], [1.484109, 4.257711, 15.799081], [4.273404, 4.257773, 7.899477], [4.274411, 4.257747, 15.799497], [-0.002768, -0.000865, 2.075991], [0.000318, 0.000155, 9.965676], [0.001047, 0.000228, 17.87286], [2.889617, 2.878525, 1.970065], [2.878807, 2.878926, 9.782594], [2.87857, 2.879106, 17.673206], [1.371439, 1.397408, 3.964561], [1.378973, 1.39428, 11.849112], [1.373543, 1.395605, 19.761259], [4.385774, 1.398096, 3.965875], [4.379474, 1.39431, 11.848969], [4.385412, 1.395743, 19.759883], [1.37123, 4.359782, 3.964456], [1.37894, 4.363738, 11.848967], [1.37327, 4.362379, 19.761138], [4.38574, 4.359324, 3.965754], [4.379442, 4.363768, 11.848824], [4.385188, 4.362717, 19.759808], [5.758699, 5.757909, 5.840832], [5.758097, 5.757893, 13.73226], [2.87795, 2.87894, 6.042031], [2.879607, 2.879122, 13.915342], [2.880634, 2.879276, 21.773575], [0.000408, -0.000361, -0.044146], [0.000138, 1.6e-05, 7.899312], [0.000321, 0.000113, 15.804843], [2.879138, 2.879016, 7.899312], [2.879117, 2.87912, 15.796872], [0.000165, -0.000213, 3.950963], [0.000207, 2.4e-05, 11.848968], [0.000427, 5.8e-05, 19.775014], [2.876988, 2.87859, 3.982652], [2.879207, 2.879024, 11.848968], [2.879807, 2.879082, 19.742098], [2.876861, 5.757632, 1.95392], [2.879215, 1.5e-05, 9.874141], [2.879171, 3e-05, 17.784267], [-0.01377, 2.879866, 2.10089], [0.000585, 2.878995, 9.874112], [0.000853, 2.879102, 17.757962], [2.878865, -0.000206, 5.928557], [2.8792, 3.3e-05, 13.823795], [5.75853, 2.878691, 5.96786], [5.757829, 2.879053, 13.823824], [5.759469, 2.879306, 21.675869], [1.435715, 1.437121, 23.802116], [1.437156, 1.442278, 32.146782], [1.439649, 1.440028, 40.473744], [4.317887, 1.432203, 23.806652], [4.316156, 1.43681, 32.154012], [4.318458, 1.438742, 40.478887], [4.310314, 1.438973, -0.06947], [1.440171, 4.325527, 23.803313], [1.442602, 4.321278, 32.146782], [1.440884, 4.31892, 40.473703], [4.322305, 4.321578, 23.805695], [4.321602, 4.31581, 32.154012], [4.319735, 4.317699, 40.478832], [4.311447, 4.316859, -0.06897], [0.002681, 0.000108, 25.889078], [0.00488, 7.5e-05, 34.235855], [0.003686, -0.000288, 42.548069], [2.877064, 2.878984, 25.893621], [2.87488, 2.879075, 34.235855], [2.877227, 2.878826, 42.545529], [1.440468, 1.440251, 27.978578], [1.437156, 1.442278, 36.324928], [1.440345, 1.439405, 44.621601], [4.317036, 1.439043, 27.974468], [4.316156, 1.43681, 36.317697], [4.319036, 1.438214, 44.618102], [1.441681, 4.319021, 27.978576], [1.442602, 4.321278, 36.324928], [1.441427, 4.319071, 44.621588], [4.31822, 4.317834, 27.974343], [4.321602, 4.31581, 36.317697], [4.320147, 4.31807, 44.618105], [5.756966, 5.757995, 21.674757], [5.755026, 5.758006, 30.062077], [5.75388, 5.758013, 38.40677], [5.758385, 5.757501, 46.696365], [2.882732, 2.879067, 30.065465], [2.88388, 2.879013, 38.40677], [2.883019, 2.878672, 46.675244], [0.000297, 0.000103, 23.790765], [0.00038, 4.4e-05, 32.150397], [0.000573, -0.000144, 40.477724], [2.879253, 2.879093, 23.824337], [2.87938, 2.879044, 32.150397], [2.879854, 2.87886, 40.475927], [2.879229, 2.878478, -0.086278], [0.000268, 3.1e-05, 27.973667], [0.00038, 4.4e-05, 36.321313], [0.001309, -0.000311, 44.621992], [2.879457, 2.879023, 27.982577], [2.87938, 2.879044, 36.321313], [2.880103, 2.878706, 44.613554], [2.879418, 4.6e-05, 25.901413], [2.879648, 0.000212, 34.235855], [2.880163, -0.000217, 42.54638], [5.75816, 2.879057, 25.876077], [5.758111, 2.879212, 34.235855], [5.758948, 2.878784, 42.548957], [2.879295, 5.758059, 21.783324], [2.879172, 5.758046, 30.065526], [2.879111, 5.757876, 38.40677], [2.879905, 5.757654, 46.671654], [0.000605, 2.879053, 30.063133], [0.000649, 2.878876, 38.40677], [0.00039, 2.878726, 46.696941]]}}, "run_times": ["r²SCAN relaxation of a strained layer in the DFT code, 4 runs (20 atoms): 32 to 92 s each on 16 vCPUs (Intel Xeon).", "r²SCAN bands and permittivity of a strained layer in the DFT code, 2 runs (20 atoms): 71 to 213 s each on 16 vCPUs (Intel Xeon).", "r²SCAN, HSE06, dielectric-dependent hybrid and spin–orbit levels of a strained layer in the DFT code, 2 runs (20 atoms): 164 to 398 s each on 16 vCPUs (Intel Xeon).", "r²SCAN relaxation of the superlattice (120 atoms): 294 s on 16 vCPUs (Intel Xeon)."]}